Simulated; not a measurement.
{"formula": "Tl2PbPuCl8", "space_group": "P2/m", "property": "effective masses", "method": {"name": "r²SCAN+rVV10 without spin–orbit coupling or phonons, as the bare bands' conductivity masses, averaged over each edge's carriers at 300 K", "program": "The DFT code and BoltzTraP2 26.3.1", "known_error": "We have no test on magnets or on bands as narrow as its electrons', whose masses depend strongly on the functional, and whose real carriers often hop as small polarons."}, "notes": ["A carrier's mass is the harmonic mean over directions.", "The distance to the next band is the least at one k-point, among the states within 0.1 eV of the edge.", "A density-of-states mass is that of one band with both spins which would hold as many carriers.", "The moments are held in their order, which a real crystal may have lost at 300 K. Another order, even of nearly the same energy, can halve or double a heavy mass.", "Values are capped at 50 mₑ. A heavier mass is only rough, and the interpolation's noise can make it far too light.", "In reality an actinide's 5f bands are much changed by spin–orbit coupling and by correlation, which are left out, so the figures for any edge that is made of them are only a rough guide.", "Coordinates of k are in the reciprocal axes of the conventional cell.", "The remaining notes are on the crystal's structure and ground state.", "A partly filled 5f shell has several states in r²SCAN, and a calculation can end in one that is up to 0.1 eV per atom above the lowest, with another gap and another ranking of the magnetic orders.", "r²SCAN puts the filled 5f levels of plutonium too high and the empty ones too low, so the real gap may be much wider than r²SCAN's, as it was by 1.5 to 2 eV in our tests of three dioxides.", "The ground state's two gaps alone don't show whether spin–orbit coupling has inverted the bands.", "r²SCAN+rVV10 can choose the wrong magnetic order, or give one to a crystal that really has none."], "caution": "Some of these results are doubtful; see the notes after them.", "values": {"electron_mass_mₑ": 40, "electron_masses_by_direction_mₑ": {"at 2° from [101]": 18, "at 15° from [10−1]": "over 50", "along b": "over 50"}, "electron_mass_within_layers_mₑ": 34, "electron_density_of_states_mass_mₑ": 9.3, "effective_density_of_conduction_states_at_300_K_per_cm3": 7.2e+20, "conduction_bottom_at": "zone-boundary point k = (0.5, 0, −0.5)", "distance_to_the_next_conduction_band_of_its_spin_eV": 0.2, "distance_to_the_conduction_bottom_of_the_other_spin_eV": 1.09, "hole_mass_mₑ": 1.8, "hole_masses_by_direction_mₑ": {"at 3° from the normal to the bc plane": 0.8, "at 3° from c": 3.0, "along b": 21}, "hole_mass_within_layers_mₑ": 1.9, "hole_density_of_states_mass_mₑ": 2.2, "effective_density_of_valence_states_at_300_K_per_cm3": 8.3e+19, "valence_top_at": "zone-boundary point k = (0.5, 0.5, 0)", "distance_to_the_next_valence_band_of_its_spin_eV": 0.06, "distance_to_the_valence_top_of_the_other_spin_eV": 0.16}, "structure": {"cell": {"a": 7.612, "b": 8.791, "c": 5.682, "beta": 102.16}, "sites": [["Tl", "2i", 0, 0.2461, 0], ["Pb", "1g", 0.5, 0, 0.5], ["Pu", "1h", 0.5, 0.5, 0.5], ["Cl", "2m", 0.2772, 0, 0.0335], ["Cl", "2n", 0.3026, 0.5, 0.0753], ["Cl", "4o", 0.2804, 0.2769, 0.5645]], "relaxed_in": "r²SCAN+rVV10", "starting_structure": "a calculated one from the Alexandria database"}, "ground_state": {"method": "r²SCAN+rVV10", "program": "dft", "energy_above_hull_meV_per_atom": 81, "magnetic_order": "ferromagnetic", "kind_of_order_is_decided_in_this_method": false}, "notes_on_the_results": {"notes": ["Electrons, whose edge lies at the zone-boundary point k = (0.5, 0, −0.5): 17.7 mₑ at 2° from [101], 58 at 15° from [10−1] and 520 along b, with a harmonic mean of 39.6. Within the layers the mass runs from 17.7 mₑ along [101] to 520 along b, with a harmonic mean of 34.2, or 26.1 with the heavier counted as 50. Their density-of-states mass, that of one band with both spins which would hold as many carriers as all their valleys do, is 9.33 mₑ. At the edge's own wavevector, the next band of its spin lies 0.25 eV higher. Among the states within 0.1 eV of the edge, that vertical distance falls to about 0.20 eV. The other spin's edge lies about 1.09 eV higher.", "HSE06 puts the conduction bottom at zone-boundary point k = (0, 0.5, 0), so the electrons' masses may differ from these.", "HSE06 puts the valence top at zone-boundary point k = (0.5, 0.5, −0.5), so the holes' masses may differ from these.", "The gap of these bands, 0.43 eV, is well under HSE06's, 1.50, so their edges may be other states than the real ones, or have other shapes.", "The remaining notes are on the crystal's structure and ground state.", "The crystal's relaxation moved far from the starting structure.", "The ground state's moments on plutonium are the spins alone, without the orbital moments that spin–orbit coupling brings. The real moments on plutonium, and their order, may be quite different, or they may vanish.", "The magnetic order is undecided, since the lowest states are too close to rank with confidence.", "The gap depends on the order: in r²SCAN+rVV10 and on the same k-points, another state, with opposed spins and no net moment, has a gap that is 0.10 eV wider."]}, "run_times": {"this_property": ["r²SCAN+rVV10 single point with band energies, 7 runs (12 atoms, 120 k-points, spin-polarised): from 24 s (bands at 1 k-point) to 2.0 min (bands at 262 k-points) on 16 vCPUs, summing to 10 min.", "BoltzTraP2, band interpolation and Boltzmann transport (12 atoms, 6 bands, 562 irreducible k-points): 26 s on 4 vCPUs (AMD EPYC).", "Together these used 2.7 vCPU-hours."]}}